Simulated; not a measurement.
{"formula": "V(CN2)F", "space_group": "Cmcm", "property": "one free layer's structure and bands, and the energy to peel it off the crystal", "method": {"name": "r²SCAN+rVV10, with HSE06 for the gap that is marked so", "program": "dft", "known_error": "Layers with moments or a Hubbard U are all but untested against measurement, and in our tests of r²SCAN+rVV10 on others its exfoliation energies lay within the wide scatter of measurements for three crystals and 35% under the one measurement for a fourth, the gaps of 11 monolayers were on average a fifth narrower than tunnelling spectra give on a substrate (which itself narrows them), and the ionisation energies of three dichalcogenides were within 0.15 eV of the usual values on a substrate, so that with the narrow gaps their affinities came out 0.4 to 0.6 eV too large, while wide-gap BN's ionisation energy was 1.5 eV too small. Those tests were all without HSE06."}, "notes": ["Energies are for each Å² that the layer has in the crystal.", "The gap is called direct or indirect in the zone of the layer's magnetic cell.", "X lies along the layer's a, and Y along its b.", "The layer's values leave out spin–orbit coupling.", "The free layer keeps the order of spins that it has within the crystal, and no other was tried.", "The shortest contact between the crystal's layers is C–F.", "The layer was relaxed with about 14 Å of vacuum between its images, keeping its symmetry, and wasn't tested for distortions or unstable vibrations. Its cell is converged to about 0.3% by its stress, with any steps made between relaxations in fixed cells.", "The space group and the ground state are the bulk crystal's, as are the sizes of the errors in the later notes, though their warnings about the method hold for the layer too.", "The remaining notes are on the crystal's structure and ground state.", "Without a U, the gap in r²SCAN+rVV10 of a compound with moments on an open d shell can be several times too narrow.", "r²SCAN+rVV10 can choose the wrong magnetic order, or give one to a crystal that really has none."], "caution": "Some of these results are doubtful; see the notes after them.", "values": {"exfoliation_energy_meV_per_Å2": 39.8, "exfoliation_energy_meV_per_atom": 89, "layer_band_gap_eV": 0.72, "layer_gap_is_direct": false, "layer_least_direct_gap_eV": 1.03, "layer_valence_top_at": "X", "layer_conduction_bottom_at": "Γ", "layer_band_gap_hse06_eV": 2.65, "layer_ionisation_energy_eV": 6.02, "layer_electron_affinity_eV": 5.29, "layer_magnetic_order": "antiferromagnetic", "layer_thickness_between_outermost_nuclei_Å": 6.26, "layer_strain_when_freed_percent": {"least": -0.8, "greatest": 4.9}, "layer_spacing_in_the_crystal_Å": 4.74, "shortest_contact_between_layers_Å": 2.87}, "structure": {"free_layer": {"layer_group_in_its_standard_setting": "pmma", "cell": {"a": 5.611, "b": 8.321, "gamma": 90.0}, "columns": ["element", "x", "y", "height_Å", "moment_within_its_sphere_μB"], "atoms": [["V", 0.0, 0.25, -1.727, 1.47], ["V", 0.5, 0.25, -1.727, -1.47], ["V", 0.0, 0.75, 1.727, 1.47], ["V", 0.5, 0.75, 1.727, -1.47], ["C", 0.25, 0.0, 0.0, 0.0], ["C", 0.25, 0.5, 0.0, 0.0], ["C", 0.75, 0.0, 0.0, 0.0], ["C", 0.75, 0.5, 0.0, 0.0], ["N", 0.25, 0.0933, -0.938, 0.0], ["N", 0.25, 0.4067, -0.938, 0.0], ["N", 0.75, 0.0933, -0.938, 0.0], ["N", 0.75, 0.4067, -0.938, 0.0], ["N", 0.25, 0.5933, 0.938, 0.0], ["N", 0.25, 0.9067, 0.938, 0.0], ["N", 0.75, 0.5933, 0.938, 0.0], ["N", 0.75, 0.9067, 0.938, 0.0], ["F", 0.25, 0.25, -3.128, 0.0], ["F", 0.75, 0.25, -3.128, 0.0], ["F", 0.25, 0.75, 3.128, 0.0], ["F", 0.75, 0.75, 3.128, 0.0]], "relaxed_in": "r²SCAN+rVV10"}, "bulk_crystal": {"cell": {"a": 2.829, "b": 9.47, "c": 7.935}, "sites": [["V", "4c", 0, 0.3112, 0.25], ["C", "4a", 0, 0, 0], ["N", "8f", 0, 0.1067, 0.5856], ["F", "4c", 0, 0.6612, 0.25]], "relaxed_in": "r²SCAN+rVV10", "starting_structure": "a calculated one from the Alexandria database"}}, "ground_state": {"method": "r²SCAN+rVV10", "program": "dft", "energy_above_hull_meV_per_atom": 245, "magnetic_order": "antiferromagnetic"}, "notes_on_the_results": {"notes": ["Where the edges lie is less sure than the gap, since other valleys may come close.", "In HSE06, by the DFT code, at the same positions and without spin–orbit coupling, the layer's gap is 2.65 eV. The crystal's gap in HSE06 is 2.76 eV.", "The cell given is the layer's magnetic one, with 2 times the area of its chemical cell."]}, "run_times": {"this_property": ["r²SCAN+rVV10 single point, 8 runs (20 atoms, spin-polarised): from 10 s (192 k-points) to 21 s (24 k-points, cell with vacuum) on 16 vCPUs (AMD EPYC), summing to 1.9 min.", "r²SCAN+rVV10 relaxation in a fixed cell, 7 runs (20 atoms, 24 k-points, spin-polarised, cell with vacuum): from 14 s (4 steps) to 23 s (5 steps) on 16 vCPUs (AMD EPYC), summing to 2.3 min.", "r²SCAN+rVV10 single point with band energies, 2 runs (20 atoms, 24 k-points, spin-polarised, cell with vacuum): 24 s (bands at 15 k-points) and 39 s (bands at 47 k-points) on 16 vCPUs (AMD EPYC).", "HSE06 single point with band energies (20 atoms, 8 k-points, bands at 2 k-points, spin-polarised, cell with vacuum): 33 s on 32 vCPUs (AMD EPYC).", "HSE06 single point with band energies (20 atoms, 40 k-points, bands at 2 k-points, spin-polarised): 33 s on 16 vCPUs (AMD EPYC).", "Together these used 1.8 vCPU-hours."]}}